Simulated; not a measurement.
{"title": "Selective deposition: a molecule's loss from a full layer of triazole [1,2,4-triazole] on amorphous SiO₂ with 4.1 OH per nm², by H₂ [hydrogen]", "notation": "A star marks what is bound to the surface. Where an atom or a bond is called the face's, it may be the layer's.", "scope": "Only a few sorts of loss were searched, and “the by-product” is whatever leaves the layer. What leaves may be another tautomer than the inhibitor's.", "series": [{"series": "Selective deposition: a molecule's loss from a layer of triazole [1,2,4-triazole] on each surface, by H₂ [hydrogen]", "what_changes": "the surface"}, {"series": "Selective deposition: a molecule's loss from a layer of each inhibitor on amorphous SiO₂ with 4.1 OH per nm², by H₂ [hydrogen]", "what_changes": "the inhibitor"}, {"series": "Selective deposition: a molecule's loss from a layer of triazole [1,2,4-triazole] on amorphous SiO₂ with 4.1 OH per nm², by each co-reactant", "what_changes": "the co-reactant"}], "method": {"slab": "The slab was cut from a glass that the learned potential PET-MAD-S 1.6 quenched from the melt, and that r²SCAN+rVV10 relaxed to zero stress. Its lower part is held, and the cut bonds there are capped with H or OH. That potential chose which silanols to condense, and annealed the top, and r²SCAN+rVV10 then chose among several forms. It carries a layer of C₂H₂N₃ from triazole, held by N–Si bonds, in place of some of the face's OH (triazole + OH* → C₂H₂N₃* + H₂O), with 5 in the cell, or 3.4 per nm². Learned potentials proposed that packing, and it's full by our own criterion. For each sort of loss up to three molecules were tried, from the half that the potential finds better held (or the nearest pairs, for a disulfide), and the easiest is given. A weaker one may go sooner, and the last ones later. For this record DFT relaxed all but the 34 held atoms of the slab's 126 (Si₂₉C₁₀H₁₇N₁₅O₅₅), in a periodic cell of 12.05 by 12.04 Å at 91° (1.45 nm²) that is 30 Å high.", "dft": "Plane-wave PAW DFT, with a cutoff of 540 eV (around which the plane waves fade out), the Γ point alone, Gaussian smearing of 0.01 eV and a dipole correction. Each gas is one molecule in a box, at the same cutoff. Structures were converged on r²SCAN+rVV10's own forces, to 0.03 eV/Å unless a doubt says otherwise, by our optimiser, in which a learned potential only chooses the next point. Each energy is then a single point with a search for lower electronic states, magnetic ones included. The values in HSE06-D3(BJ), optB88-vdW, rev-vdW-DF2 and ωB97M-V are such single points on r²SCAN+rVV10's structures, and not those methods' own minima or saddles.", "search_for_poses": "The bound state is the lowest unreacted one that the searches for reactions met, so only places near the reacting sites were tried.", "search_for_reactions": "The sorts of reaction were chosen by rule, from the molecule's groups and the face's sites. Each was searched with the potential PET-MAD (PET-MAD-S 1.6, learned from r²SCAN without spin), with D3(BJ) added, from many docked starts at a few sites of each kind, by climbing from half-made bonds and by driving them. DFT followed the likeliest paths of the likeliest sorts, going by their tops and by how firmly their products are held. A product is its own path's, and a lower one may lie at another site. A saddle has a negative curvature in DFT, and was followed down on both sides. No barrier was searched for between the gas, the bound state and a path's own start. A lower path, or another reaction altogether, may exist.", "warnings": "The optimiser's points go through the program's interface for dynamics, which can warn of a trajectory's energy whenever the search jumps to an unrelated structure. A real change of electronic state at a given structure shows against its single point, and is then listed as a doubt.", "states": "All of these are r²SCAN+rVV10's, unless a key names another method. An atom's number is its place in the cell, and a bonded neighbour is any atom within about 1.3 times the sum of the covalent radii, which at a saddle can be a mere contact. Energies count from the surface before the step, with any arriving gas far away. An imaginary wavenumber is from DFT's curvature along a direction that the optimiser's model gave, so its size is a lower limit. A slab's gap and edges are those of the whole thin slab at its k-points, surface states and underside included, so they aren't the material's own. Where a molecule has no bound empty level, its LUMO is a state of its box. The dipole is the whole cell's, and is positive where its positive end is on top. Lists of vibrations hold the other atoms still, and so can give a smaller imaginary one. Positions are those of the molecule and the atoms that hold it, with the vacuum along +z."}, "known_errors": ["This method's transition states missed our check against measurements: r²SCAN+rVV10 put 18 of 19, mostly of small molecules on silicon and metals, lower against the gas than experiments do, and was off by 0.38 eV on average (76% of their mean size, or 3.7 decades in a rate at 250 °C), and rev-vdW-DF2 by 0.30 eV (59%). A second check judged r²SCAN+rVV10's mean errors by pass marks that we fixed beforehand. Its measurements are mostly of small molecules, and its desorptions mostly of weakly bound ones, near 200 K. The 55 free-energy barriers to desorption from metals were 22% off, mostly too high, which passes, but is no better than guessing one value for all (rev-vdW-DF2 was 30% off, mostly too low, and misses). Without Au and Ag r²SCAN+rVV10's error is 32%, which would miss. The 31 on bare oxides and graphite were 18% off, which passes (rev-vdW-DF2 was 29% off, and misses). The 20 prefactors of desorption were 1.5 decades off, mostly too high, which only just passes, but is no better than guessing one value for all. The 16 free-energy barriers to a first reaction on metals were 26% off, mostly too low, which misses (rev-vdW-DF2 was 26% off, mostly too low, and misses). The 14 free-energy barriers to a layer's decomposition on metals were 51% off, mostly too high, which misses, and is no better than guessing one value for all (rev-vdW-DF2 was 50% off, and misses). The worst was four times too high, in a perfect layer that left its fragments no free site, and 3 more layers gave no value. The 10 chances that a precursor reacts at a collision were 4.2 decades off, too high in 8, which misses, and is no better than guessing one value for all (rev-vdW-DF2 was 4.0 decades off, too high in 8, and misses). About half of those references are our estimates from the dose that saturates a face, whereas the calculation is for its best site. The 12 chances that H₂ or CH₄ reacts at a collision with a metal were 1.6 decades off, too high in 12, which passes (rev-vdW-DF2 was 1.0 decades off, too high in 10, and passes). The 43 full layers' densities were 27% off, which misses. On metals the outcome was right for 42 of 43 molecules that react on heating, and 18 of 27 that leave whole, which misses. Another 5 of its slowest cases hadn't ended. No rate was checked for a precursor of Mo, Ru or Hf, on a native oxide, or for any precursor on a layer.", "Outside the rates, energies are electronic ones, extrapolated to no smearing, with no zero-point, thermal or entropy terms and no spin–orbit coupling. They hold for this slab and coverage, and the slab's size wasn't varied for this case.", "The layer is one small, perfect patch, and its neighbours' rearranging adds noise to every energy. A molecule beside a gap, a step or an earlier loss may go much sooner. One that has made further bonds to the face or to its neighbours, which this layer leaves out, may go much later.", "These are calculated steps on ideal slabs, and no forecast of whether or where a film grows, even where the methods agree. A rule that we built on such steps called 22 of 50 published cases of selective deposition rightly (44%), where always saying “no selectivity” gets 25.", "The SiO₂ slab isn't in its lowest form. The values here count from the slab as it was prepared, unless they say otherwise."], "doubts": ["This is one patch of 1.5 nm² of one glass, whose sites differ from each other and from other patches'. It has strained small rings, and hollows about 5 Å deep.", "Some of these results are doubtful; see the notes after them."], "binding": {"value": {"quantity": "adsorption energy, which is negative where it binds. With its sign turned it's the barrier to desorption, if none lies in the way of adsorption", "eV": {"r²SCAN+rVV10": -0.09, "HSE06-D3(BJ)": -0.14, "optB88-vdW": -0.15, "rev-vdW-DF2": -0.12, "ωB97M-V": -0.09}, "agreement": "The slab's 5 methods with dispersion agree on the sign, and span 0.06 eV, about a value near zero."}, "held_by": "no bond or hydrogen bond, going by distances", "shortest_distances_Å": {"its H to the face's N": 2.73}, "states": {"the surface alone": {"bonded_neighbours_Å": {"O63": "Si48 1.62, Si74 1.63", "N116": "C115 1.32, N117 1.38"}, "bader_charges_e": {"O63": -1.67, "N116": -0.74}, "gap_eV": {"r²SCAN+rVV10": 4.92, "HSE06-D3(BJ)": 5.72}, "band_edges_from_the_vacuum_eV": {"r²SCAN+rVV10": {"highest_filled": -7.37, "lowest_empty": -2.45}, "HSE06-D3(BJ)": {"highest_filled": -7.92, "lowest_empty": -2.2}}, "dipole_e_Å": -0.98}, "the free molecule": {"bonded_neighbours_Å": {"H127": "H128 0.74"}, "bader_charges_e": {"H127": 0.0}, "homo_lumo_gap_eV": {"r²SCAN+rVV10": 10.91, "HSE06-D3(BJ)": 11.49}}, "the bound molecule": {"bonded_neighbours_Å": {"O63": "Si48 1.62, Si74 1.63", "N116": "C115 1.32, N117 1.38", "H127": "H128 0.75"}, "bader_charges_e": {"O63": -1.67, "N116": -0.75, "H127": 0.02, "sum over the atoms from the gas": 0.0}, "gap_eV": {"r²SCAN+rVV10": 5.0, "HSE06-D3(BJ)": 5.76}, "dipole_e_Å": -1.01}}, "vibrations": {"method": "r²SCAN+rVV10, harmonic, with imaginary wavenumbers written as negative", "moving_atoms": "H2", "zero_point_energy_less_the_reactants_eV": 0.07, "wavenumbers_per_cm": [4363, 360, 283, 235, 142, 105]}, "positions_Å": "Si48 7.40 14.51 11.98; O63 6.89 14.91 13.46; Si74 7.17 14.01 14.80; C115 4.88 18.41 15.74; N116 5.69 17.80 14.89; N117 6.93 18.05 15.43; H127 4.18 15.69 14.03; H128 3.68 15.14 14.08"}, "reactions": [{"sort": "the group's replacement by the co-reactant", "equation": "C₂H₂N₃* + H₂ → triazole + H*", "reacting_bonds": {"where_the_path's_search_began": "at a Si atom bonded to one N and three O, for the third molecule that was tried", "bonds_to_form": ["H128–N95", "H127–Si79"], "bonds_to_break": ["H127–H128", "N96–Si79"]}, "outcome": "One saddle was found on the path.", "values": [{"quantity": "barrier, from the bound molecule to the highest saddle", "eV": {"r²SCAN+rVV10": 1.34, "HSE06-D3(BJ)": 1.36, "optB88-vdW": 1.45, "rev-vdW-DF2": 1.32, "ωB97M-V": 1.56}, "agreement": "The slab's 5 methods with dispersion span 0.24 eV, or 18% of r²SCAN+rVV10's value."}, {"quantity": "energy of the highest saddle, from the reactants apart", "eV": {"r²SCAN+rVV10": 1.24, "HSE06-D3(BJ)": 1.23, "optB88-vdW": 1.3, "rev-vdW-DF2": 1.2, "ωB97M-V": 1.47}, "agreement": "The slab's 5 methods with dispersion agree on the sign, and span 0.27 eV, or 22% of r²SCAN+rVV10's value."}, {"quantity": "reaction energy with all the products on the surface, from the reactants apart", "eV": {"r²SCAN+rVV10": 0.03, "HSE06-D3(BJ)": -0.12, "optB88-vdW": -0.03, "rev-vdW-DF2": -0.03, "ωB97M-V": 0.01}, "agreement": "The slab's 5 methods with dispersion lie on both sides of zero, and span 0.15 eV."}, {"quantity": "reaction energy with the by-product in the gas, from the reactants apart", "eV": {"r²SCAN+rVV10": 0.73, "HSE06-D3(BJ)": 0.6, "optB88-vdW": 0.79, "rev-vdW-DF2": 0.61, "ωB97M-V": 0.78}, "agreement": "The slab's 5 methods with dispersion agree on the sign, and span 0.19 eV, or 26% of r²SCAN+rVV10's value."}, {"quantity": "desorption energy of the by-product, which includes the surface's relaxation afterwards, with no barrier searched for", "eV": {"r²SCAN+rVV10": 0.7, "HSE06-D3(BJ)": 0.73, "optB88-vdW": 0.83, "rev-vdW-DF2": 0.64, "ωB97M-V": 0.77}, "agreement": "The slab's 5 methods with dispersion agree on the sign, and span 0.19 eV, or 27% of r²SCAN+rVV10's value."}], "states": [{"state": "the path's start", "is": "a minimum", "energy_eV": -0.01, "lengths_Å": {"H128–N95": 3.27, "H127–Si79": 3.65, "H127–H128": 0.74, "N96–Si79": 1.75}}, {"state": "the saddle", "is": "a saddle", "energy_eV": 1.24, "lengths_Å": {"H128–N95": 1.24, "H127–Si79": 1.71, "H127–H128": 1.04, "N96–Si79": 1.86}, "angles_deg": {"H127–H128–N95": 141, "H128–H127–Si79": 110, "N96–Si79–H127": 79}, "imaginary_wavenumber_per_cm": 927, "bonded_neighbours_Å": {"Si79": "O80 1.64, O70 1.64, O68 1.72, H127 1.71, N96 1.86", "N95": "H128 1.24, C94 1.33, N96 1.35", "N96": "C92 1.34, N95 1.35, Si79 1.86", "H127": "Si79 1.71", "H128": "N95 1.24"}, "bader_charges_e": {"Si79": 3.26, "N95": -0.81, "N96": -1.08, "H127": -0.54, "H128": 0.43}, "gap_eV": {"r²SCAN+rVV10": 4.79, "HSE06-D3(BJ)": 5.78}, "dipole_e_Å": -0.61}, {"state": "the path's end", "is": "a minimum", "energy_eV": 0.03, "lengths_Å": {"H128–N95": 1.01, "H127–Si79": 1.46, "H127–H128": 2.47, "N96–Si79": 3.32}, "bonded_neighbours_Å": {"Si79": "H127 1.46, O70 1.63, O80 1.64, O68 1.65", "N95": "H128 1.01, C94 1.34, N96 1.35", "N96": "C92 1.32, N95 1.35", "H127": "Si79 1.46", "H128": "N95 1.01"}, "bader_charges_e": {"Si79": 3.22, "N95": -0.85, "N96": -0.73, "H127": -0.7, "H128": 0.46}, "gap_eV": {"r²SCAN+rVV10": 5.13, "HSE06-D3(BJ)": 5.96}, "dipole_e_Å": -0.45}, {"state": "the surface after the step", "is": "a minimum", "lengths_Å": {"H127–Si79": 1.47}, "bonded_neighbours_Å": {"Si79": "H127 1.47, O70 1.63, O80 1.64, O68 1.66", "H127": "Si79 1.47"}, "bader_charges_e": {"Si79": 3.22, "H127": -0.7}, "gap_eV": {"r²SCAN+rVV10": 5.05, "HSE06-D3(BJ)": 5.87}, "band_edges_from_the_vacuum_eV": {"r²SCAN+rVV10": {"highest_filled": -7.35, "lowest_empty": -2.31}, "HSE06-D3(BJ)": {"highest_filled": -7.89, "lowest_empty": -2.02}}, "dipole_e_Å": -0.84}, {"state": "the leaving gas", "is": "a molecule of C₂H₃N₃", "lengths_Å": {"H128–N95": 1.01}, "bonded_neighbours_Å": {"N95": "H128 1.01, C94 1.34, N96 1.35", "N96": "C92 1.32, N95 1.35", "H128": "N95 1.01"}, "bader_charges_e": {"N95": -0.85, "N96": -0.7, "H128": 0.45}, "homo_lumo_gap_eV": {"r²SCAN+rVV10": 6.06, "HSE06-D3(BJ)": 6.97}}], "vibrations_at_its_top": {"method": "r²SCAN+rVV10, harmonic, with imaginary wavenumbers written as negative", "moving_atoms": "C2H4N3OSi", "zero_point_energy_less_the_reactants_eV": 0.15, "wavenumbers_per_cm": [3285, 3262, 1951, 1728, 1503, 1421, 1358, 1329, 1277, 1227, 1209, 1151, 1119, 1071, 979, 976, 908, 895, 757, 675, 671, 667, 605, 585, 409, 348, 279, 199, 155, 93, 79, 63, -922]}, "positions_Å": {"the saddle": "O68 11.81 6.06 13.58; O70 9.74 6.84 14.70; Si79 11.29 6.52 15.15; O80 12.24 7.81 15.50; C92 12.83 3.97 15.57; N93 13.17 3.23 16.63; C94 12.51 3.82 17.64; N95 11.81 4.87 17.23; N96 12.01 4.98 15.90; H97 13.17 3.80 14.57; H98 12.53 3.49 18.67; H127 10.70 6.64 16.74; H128 11.11 5.88 17.32", "the surface after the step": "O68 11.70 6.11 13.37; O70 9.67 6.84 14.87; Si79 11.26 6.51 14.92; O80 12.11 7.82 15.41; H127 11.55 5.40 15.84"}}], "rates": {"about": "Rates are by transition-state theory, from each named method's energies on r²SCAN+rVV10's structures, with a value for each temperature. The spread is the range of the methods' logarithms. rev-vdW-DF2 and optB88-vdW are close kin, so their agreement shows little. Gases are ideal, with their translation, rigid rotation, symmetry number and spin. Calculated vibrations are r²SCAN+rVV10's harmonic ones, of the whole molecule and of the surface's light atoms that it engages. A small imaginary one counts as real, and any under 50 cm⁻¹ is raised to that. Every site is taken to cover 0.2 nm², to match the calculated one, to ignore its neighbours and to trap each molecule that strikes it while it's empty. Desorption follows from that by detailed balance. “At once” marks a constant over kT/h, about 10¹³ s⁻¹, where this theory fails and no spread is given. A reaction's rate is how fast an unreacted site is converted for good, if that were its only reaction. A layer's group that leaves as a molecule counts as lost only once it's in the gas. The rate includes the wait for a molecule, so it can't exceed the collisions, and methods that all reach that limit may still differ on the barrier. Tunnelling, other conformers and a weakly bound molecule's free gliding are left out, so the spread isn't the whole error. These are single steps on an ideal face, and not rates of growth.", "celsius": [150, 250, 350, 450], "gas_pressure_Pa": 10, "log10_collisions_with_a_site_per_second": [5.3, 5.2, 5.2, 5.1], "the_whole_molecule": {"vibrations": "calculated", "entropy_of_adsorption_J_per_mol_K_at_250_C_and_1_bar": -80, "desorption": {"log10_rate_constant_per_second": {"r²SCAN+rVV10": ["at once", "at once", "at once", 13.2], "rev-vdW-DF2": [12.8, 12.9, 13.0, 13.0], "optB88-vdW": [12.5, 12.7, 12.7, 12.8], "HSE06-D3(BJ)": [12.7, 12.8, 12.8, 12.9], "ωB97M-V": ["at once", "at once", "at once", 13.2], "spread": [null, null, null, 0.4]}}, "log10_share_of_sites_taken_if_it_did_not_react": {"r²SCAN+rVV10": [-7.9, -8.0, -8.0, -8.0], "rev-vdW-DF2": [-7.6, -7.7, -7.8, -7.8], "optB88-vdW": [-7.3, -7.5, -7.6, -7.6], "HSE06-D3(BJ)": [-7.4, -7.6, -7.7, -7.7], "ωB97M-V": [-7.9, -8.0, -8.0, -8.0], "spread": [0.6, 0.5, 0.4, 0.4]}}, "reactions": [{"equation": "C₂H₂N₃* + H₂ → triazole + H*", "vibrations": "calculated", "over_its_transition_state_from_the_bound_molecule": {"log10_prefactor_per_second_at_250_C": 10.6, "arrhenius_activation_energy_eV_at_250_C": {"r²SCAN+rVV10": 1.33, "rev-vdW-DF2": 1.32, "optB88-vdW": 1.44, "HSE06-D3(BJ)": 1.36, "ωB97M-V": 1.55}, "log10_rate_constant_per_second": {"r²SCAN+rVV10": [-5.3, -2.3, -0.2, 1.3], "rev-vdW-DF2": [-5.1, -2.1, -0.1, 1.4], "optB88-vdW": [-6.6, -3.3, -1.1, 0.5], "HSE06-D3(BJ)": [-5.6, -2.5, -0.4, 1.1], "ωB97M-V": [-8.0, -4.4, -2.0, -0.3], "spread": [2.9, 2.3, 1.9, 1.7]}}, "log10_reverse_rate_constant_per_second": {"r²SCAN+rVV10": [-1.3, 1.1, 2.8, 4.1], "rev-vdW-DF2": [-1.6, 1.0, 2.7, 3.9], "optB88-vdW": [-2.7, 0.0, 1.9, 3.2], "HSE06-D3(BJ)": [-3.0, -0.2, 1.7, 3.1], "ωB97M-V": [-4.2, -1.2, 0.9, 2.4], "spread": [2.9, 2.3, 1.9, 1.7]}, "desorption_of_its_by_product": {"log10_prefactor_per_second_at_250_C": 16.3, "arrhenius_activation_energy_eV_at_250_C": {"r²SCAN+rVV10": 0.58, "rev-vdW-DF2": 0.52, "optB88-vdW": 0.71, "HSE06-D3(BJ)": 0.61, "ωB97M-V": 0.65}, "log10_rate_constant_per_second": {"r²SCAN+rVV10": [9.4, 10.7, 11.6, 12.2], "rev-vdW-DF2": [10.0, 11.3, 12.1, 12.6], "optB88-vdW": [7.8, 9.5, 10.5, 11.3], "HSE06-D3(BJ)": [9.0, 10.4, 11.4, 12.0], "ωB97M-V": [8.5, 10.0, 11.0, 11.7], "spread": [2.2, 1.8, 1.6, 1.3]}}, "log10_chance_that_a_colliding_molecule_reacts_before_it_leaves": {"r²SCAN+rVV10": [-18.5, -15.5, -13.4, -11.9], "rev-vdW-DF2": [-18.0, -15.0, -13.0, -11.6], "optB88-vdW": [-19.1, -16.0, -13.8, -12.3], "HSE06-D3(BJ)": [-18.3, -15.3, -13.3, -11.8], "ωB97M-V": [-21.2, -17.6, -15.2, -13.5], "spread": [3.2, 2.6, 2.2, 1.9]}, "log10_rate_per_site_per_second": {"r²SCAN+rVV10": [-13.2, -10.3, -8.2, -6.8], "rev-vdW-DF2": [-12.7, -9.8, -7.9, -6.5], "optB88-vdW": [-13.9, -10.8, -8.7, -7.1], "HSE06-D3(BJ)": [-13.0, -10.1, -8.1, -6.6], "ωB97M-V": [-15.9, -12.4, -10.0, -8.3], "spread": [3.2, 2.6, 2.1, 1.8]}}]}, "notes_on_the_results": {"doubts": ["The layer is crowded, in that its weakest molecule gains 0.6 eV less than a lone one in r²SCAN+rVV10. Any one molecule's loss can relieve that, so a fast loss may only thin the layer."]}, "run_times": ["r²SCAN+rVV10 relaxation, with the learned potential PET-MAD choosing the steps, 6 runs (120 to 128 atoms): 53 to 127 s each on 16 vCPUs (AMD EPYC, Intel Xeon).", "r²SCAN+rVV10 single point, with a search for lower electronic states, 9 runs (120 to 128 atoms): 59 to 234 s each on 16 vCPUs (AMD EPYC, Intel Xeon).", "r²SCAN+rVV10 relaxation of a molecule in the DFT code, with the learned potential PET-MAD choosing the steps, 2 runs (2 to 8 atoms): 13 to 38 s each on 8 vCPUs (AMD EPYC).", "r²SCAN+rVV10 single point of a molecule in the DFT code, with a search for lower electronic states, 2 runs (2 to 8 atoms): 18 to 32 s each on 8 vCPUs (AMD EPYC).", "search for the step's paths with the learned potential PET-MAD and D3(BJ) (128 atoms): 1,895 s on 32 vCPUs (Intel Xeon).", "r²SCAN+rVV10 search for saddles and their ends in the DFT code, with the learned potential PET-MAD choosing the steps (128 atoms): 595 s on 16 vCPUs (AMD EPYC).", "anneals by molecular dynamics, and relaxations with a learned potential, and not DFT (120 atoms): 59 s on one shared H100.", "rev-vdW-DF2 single point of a molecule in the DFT code, with a search for lower electronic states, 2 runs (2 to 8 atoms): 10 to 64 s each on 8 vCPUs (AMD EPYC).", "optB88-vdW single point of a molecule in the DFT code, with a search for lower electronic states, 2 runs (2 to 8 atoms): 10 to 49 s each on 8 vCPUs (AMD EPYC).", "HSE06-D3(BJ) single point of a molecule in the DFT code, with a search for lower electronic states, 2 runs (2 to 8 atoms): 9 to 89 s each on 8 vCPUs (AMD EPYC).", "ωB97M-V single point of a molecule in the DFT code, with a search for lower electronic states, 2 runs (2 to 8 atoms): 25 to 193 s each on 8 vCPUs (AMD EPYC).", "rev-vdW-DF2 single point, with a search for lower electronic states (126 atoms): 48 s on 16 vCPUs (AMD EPYC).", "optB88-vdW single point, with a search for lower electronic states (126 atoms): 38 s on 16 vCPUs (AMD EPYC).", "HSE06-D3(BJ) single point, with a search for lower electronic states (126 atoms): 176 s on 16 vCPUs (AMD EPYC).", "ωB97M-V single point, with a search for lower electronic states (126 atoms): 1,028 s on 16 vCPUs (Intel Xeon).", "rev-vdW-DF2 single points on 4 structures in the DFT code, with a search for lower electronic states (128 atoms): 178 s on 16 vCPUs (AMD EPYC).", "optB88-vdW single points on 4 structures in the DFT code, with a search for lower electronic states (128 atoms): 170 s on 16 vCPUs (AMD EPYC).", "HSE06-D3(BJ) single points on 4 structures in the DFT code, with a search for lower electronic states (128 atoms): 2,045 s on 16 vCPUs (Intel Xeon).", "ωB97M-V single points on 4 structures in the DFT code, with a search for lower electronic states (128 atoms): 7,352 s on 16 vCPUs (Intel Xeon).", "r²SCAN+rVV10 force constants by finite differences in the DFT code, 6 runs (120 to 128 atoms): 138 to 912 s each on 16 vCPUs (AMD EPYC, Intel Xeon).", "r²SCAN+rVV10 force constants by finite differences in the DFT code, 2 runs (2 to 8 atoms): 25 to 218 s each on 8 vCPUs (AMD EPYC)."]}